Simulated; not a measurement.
{"formula": "LiZr(CO3)(PO4)", "space_group": "P2_1", "property": "relaxed structure and formation energy", "method": {"name": "r²SCAN", "program": "dft", "known_error": "On oxides and halides in our tests, it missed measured formation enthalpies by 0.07 eV per atom and volumes by 1% on average. Its competing phases and elements may have used any of our builds. Put on one zero, their energies agreed within 0.13 meV per atom in nine of ten, but about one magnetic run in fifty ended in another state."}, "notes": ["A learned potential took the relaxation's first steps, and DFT finished it. No distortion of lower symmetry was looked for, except any that an order of spins or orbitals brings, so the crystal may be unstable against one.", "The hull is built from a list of measured and predicted phases of these elements, in the same method. Most of those were relaxed by a learned potential and then loosely by DFT, which in a few left the potential's cell as it was.", "In our tests the cohesive energies of 22 transition metals missed by 0.4 eV per atom on average, and a compound carries its elements' errors in proportion.", "A label such as O1 counts that element's sites, in the structure's order.", "Our list of phases has no other structure of this formula, so none was compared.", "The gap in r²SCAN is typically 20 to 30% too narrow, by our tests."], "structure": {"cell": {"a": 5.96, "b": 6.486, "c": 8.581, "beta": 93.92}, "sites": [["Li", "2a", 0.2337, 0, 0.1426], ["Zr", "2a", 0.2973, 0.5543, 0.6652], ["C", "2a", 0.2541, 0.6351, 0.9558], ["P", "2a", 0.2366, 0.0538, 0.5254], ["O", "2a", 0.017, 0.553, 0.5125], ["O", "2a", 0.0846, 0.5848, 0.8528], ["O", "2a", 0.2292, 0.7166, 0.0817], ["O", "2a", 0.3081, 0.2442, 0.622], ["O", "2a", 0.311, 0.8633, 0.6199], ["O", "2a", 0.3544, 0.0534, 0.3706], ["O", "2a", 0.4479, 0.5929, 0.8978]], "relaxed_in": "r²SCAN", "before_relaxation": {"source": "a calculated one from the Alexandria database", "space_group": "P2_1", "cell": {"a": 6.046, "b": 6.538, "c": 8.825, "beta": 93.49}, "sites": [["Li", "2a", 0.237, 0, 0.146], ["Zr", "2a", 0.2939, 0.5585, 0.663], ["C", "2a", 0.2513, 0.637, 0.9499], ["P", "2a", 0.2375, 0.0577, 0.523], ["O", "2a", 0.0135, 0.5569, 0.5158], ["O", "2a", 0.0826, 0.5871, 0.8495], ["O", "2a", 0.2271, 0.7179, 0.074], ["O", "2a", 0.3062, 0.2478, 0.6183], ["O", "2a", 0.3084, 0.8675, 0.6168], ["O", "2a", 0.3581, 0.0564, 0.372], ["O", "2a", 0.4441, 0.5952, 0.8912]]}}, "values": {"formation_energy_eV_per_atom": -2.506, "energy_above_hull_meV_per_atom": 57, "cohesive_energy_eV_per_atom": 5.97, "band_gap_eV": 5.01, "gap_is_direct": false, "least_direct_gap_eV": 5.1, "density_g_per_cm3": 2.54, "volume_Å3_per_atom": 15.04, "magnetic_order": "none", "dimensions_of_bonding": 3, "is_polar": true, "nearest_neighbours_Å": {"C–O": 1.22, "P–O": 1.52, "Li–O": 1.91, "Zr–O": 2.04}, "neighbours": {"Li": "4 O at 1.91 to 2.07 Å [LiO₄, with angles of 81 to 146°]", "Zr": "6 O at 2.04 to 2.15 Å", "C": "3 O (1 at 1.22, 1 at 1.32 and 1 at 1.34 Å)", "P": "4 O (1 at 1.52, 2 at 1.53 and 1 at 1.54 Å)", "O1, O4 and O5": "1 P at 1.52 to 1.53 Å and 1 Zr at 2.04 to 2.05 Å (P–O–Zr 152 to 153°)", "O2 and O7": "1 C at 1.32 to 1.34 Å, 1 Li at 1.98 to 2.04 Å and 1 Zr at 2.13 to 2.15 Å", "O3": "1 C at 1.22 Å and 1 Li at 1.91 Å", "O6": "1 P at 1.54 Å, 1 Li at 2.07 Å and 1 Zr at 2.12 Å"}, "shortest_distances_of_other_pairs_Å": {"Li–Zr": 3.17}, "lowest_mixture_of_other_formulas": [{"formula": "LiZr2(PO4)3", "space_group": "P2_1/c", "share_of_atoms": 0.545, "formation_energy_eV_per_atom": -2.946, "structure_is_from": "the Materials Project"}, {"formula": "CO2", "space_group": "Pa-3", "share_of_atoms": 0.182, "formation_energy_eV_per_atom": -1.365, "structure_is_from": "the Materials Project"}, {"formula": "Li2CO3", "space_group": "C2/c", "share_of_atoms": 0.182, "formation_energy_eV_per_atom": -2.024, "structure_is_from": "the Materials Project"}, {"formula": "ZrO2", "space_group": "P2_1/c", "share_of_atoms": 0.091, "formation_energy_eV_per_atom": -3.742, "structure_is_from": "the Materials Project"}], "energy_above_that_mixture_meV_per_atom": 57}, "notes_on_the_results": {"notes": ["Through its 4 O, Li shares an edge with 1 Zr, and corners with 1 Zr, 3 C and 1 P. Through its 6 O, Zr shares edges with 1 Li and 1 C, and corners with 1 Li and 4 P. Through its 3 O, C shares an edge with 1 Zr, and corners with 3 Li. Through its 4 O, P shares corners with 1 Li and 4 Zr.", "The formation energy is relative to bcc Li, ω-Zr (lower in r²SCAN than its usual form), graphite, black P (measured enthalpies usually start from red P or else from white P, which lies higher) and O₂ molecules.", "No moments survive from a start with parallel spins.", "The band gap is indirect, from the zone-boundary point k = (0, 0, 0.5) to a point near k = (0.5, 0.33, 0). The least direct gap lies at a point near k = (0.5, 0.3, 0). Here k is in the reciprocal axes of the conventional cell."]}, "run_times": {"relaxation_and_ground_state": ["The learned potential PET-MAD, first guess at the structure, which DFT may not use (22 atoms): 17 s on 4 vCPUs (AMD EPYC).", "r²SCAN single point, 2 runs (22 atoms): 7 s (36 k-points, spin-polarised) and 21 s (120 k-points) on 16 vCPUs.", "r²SCAN relaxation (22 atoms, 36 k-points, 7 steps): 21 s on 16 vCPUs (Intel Xeon).", "r²SCAN single point with band energies, 2 runs (22 atoms, 36 k-points): 13 s (bands at 23 k-points) and 27 s (bands at 76 k-points) on 16 vCPUs.", "Together these used 25 vCPU-minutes."]}}